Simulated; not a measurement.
{"formula": "Ti2MnFeIr2Al2", "space_group": "P-4m2", "property": "Bader charges", "method": {"name": "r²SCAN, with Bader's analysis of the density", "program": "our DFT code", "known_error": "In our tests on over 100 crystals, our DFT code's and VASP's mean charges of an element differed by 0.01 e in the median, and by about 0.3 e at most, in perchlorates, where our DFT code's match a calculation with all the electrons."}, "notes": ["Sites are numbered by element in the order of the structure's list, and are given only where an element's atoms differ by 0.05 e or more.", "A Bader charge is not an oxidation state: in a salt it's usually smaller, and in an alloy it also counts how the atoms share the space.", "Our own script averages the atoms' charges, and gives any maximum of the density on a bond between two like atoms of a non-metal or metalloid to those atoms.", "Electrons between the atoms, as in an electride, count as an atom's unless the density has a maximum there.", "The values leave out spin–orbit coupling.", "The remaining notes are on the crystal's structure and ground state.", "r²SCAN puts the magnetic metals Cr, Fe and Co too low in energy beside many of their compounds, so one that has been made can seem unstable, most of all where that element is among its competing phases.", "r²SCAN can give a metal moments that are too large, or that the real one lacks, and can choose the wrong order."], "values": {"mean_charges_e": {"Ti": 1.43, "Mn": 0.09, "Fe": -0.54, "Ir": -3.02, "Al": 1.81}, "charges_of_unlike_sites_e": {"Ir1": -2.97, "Ir2": -3.07}, "mean_basin_volumes_Å3": {"Ti": 9.2, "Mn": 13.4, "Fe": 14.1, "Ir": 26.6, "Al": 6.2}}, "structure": {"cell": {"a": 4.242, "c": 6.193}, "sites": [["Ti", "2g", 0, 0.5, 0.2629], ["Mn", "1a", 0, 0, 0], ["Fe", "1c", 0.5, 0.5, 0.5], ["Ir", "1b", 0.5, 0.5, 0], ["Ir", "1d", 0, 0, 0.5], ["Al", "2g", 0, 0.5, 0.7423]], "relaxed_in": "r²SCAN", "starting_structure": "a calculated one from the Open Quantum Materials Database"}, "ground_state": {"method": "r²SCAN", "program": "our DFT code", "energy_above_hull_meV_per_atom": 18, "magnetic_order": "ferrimagnetic"}, "run_times": {"this_property": ["Our DFT code, r²SCAN single point with Bader charges (8 atoms, 810 k-points, spin-polarised): 2.1 min on 4 vCPUs (AMD EPYC)."]}}